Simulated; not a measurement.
{"formula": "K2(OH)Cl", "space_group": "P2_1/m", "property": "band gap", "method": {"name": "HSE06, without phonons or spin–orbit coupling, but for the values that name the coupling", "program": "dft", "known_error": "In our tests on crystals other than halides to which it gave 4 to 6 eV, HSE06 missed 14 measured band gaps by 0.4 eV on average, nearly always too narrow, and 28 edges of absorption by as much, either way."}, "structure": {"cell": {"a": 6.401, "b": 4.204, "c": 8.165, "beta": 107.49}, "sites": [["K", "2e", 0.2181, 0.25, 0.46], ["K", "2e", 0.2109, 0.25, 0.891], ["O", "2e", 0.8035, 0.25, 0.326], ["H", "2e", 0.6457, 0.25, 0.2843], ["Cl", "2e", 0.6847, 0.25, 0.8032]], "relaxed_in": "r²SCAN", "starting_structure": "a calculated one, made by putting other elements into a structure from the Materials Project or the Crystallography Open Database and relaxing it with the learned potential PET-OMat"}, "values": {"band_gap_eV": 5.49, "gap_type": "direct", "valence_top_at": "Γ", "conduction_bottom_at": "Γ", "least_direct_gap_eV": 5.49, "band_gap_with_spin_orbit_eV": 5.49}, "ground_state": {"method": "r²SCAN", "program": "dft", "energy_above_hull_meV_per_atom": 8, "band_gap_eV": 4.5, "magnetic_order": "none"}, "notes_on_the_results": {"notes": ["Spin–orbit coupling doesn't change the gap in r²SCAN on this structure, and so is taken not to change HSE06's."]}, "run_times": {"this_property": ["HSE06 single point with band energies (10 atoms, 45 k-points, bands at 7 k-points): 10 s on 16 vCPUs (Intel Xeon).", "r²SCAN+SOC single point with band energies (10 atoms, 50 k-points, with a search for the band edges over many further k-points): 9 s on 16 vCPUs (Intel Xeon).", "Together these used 5.1 vCPU-minutes.", "Of these, the runs added for a study of the band edges with spin–orbit coupling (methods run: r²SCAN+SOC) used 2.4 vCPU-minutes.", "A calculation may also rest on runs that weren't added for it."]}}